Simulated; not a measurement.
{"formula": "CoRh3", "space_group": "Pm-3m", "property": "electric field gradients and quadrupole couplings", "method": {"name": "r²SCAN", "program": "dft", "known_error": "In our tests on 74 crystals, none a known magnet or with a U, 83 quadrupole couplings lay typically 10% from the measured ones, but small ones can be far off, and in four salts with nearly degenerate d orbitals Fe's Mössbauer splittings were mostly 1.6 to 3 times too large."}, "notes": ["The gradients are for atoms at rest. Vzz is the tensor's principal value of largest size.", "The gradients are those of the magnetic state, whose order, uneven filling of the orbitals or slight distortion can give a site a gradient or an asymmetry that the structure's symmetry forbids. Where it makes a site's atoms differ, the largest is given.", "The remaining notes are on the crystal's structure and ground state.", "r²SCAN puts the magnetic metals Cr, Fe and Co too low in energy beside many of their compounds, so one that has been made can seem unstable, most of all where that element is among its competing phases.", "r²SCAN can give a metal moments that are too large, or that the real one lacks, and can choose the wrong order."], "caution": "The crystal's structure or ground state is in some doubt; see the notes after the results.", "values": {"sites": {"Co": {"Vzz_1e21_V_per_m2": 0.0}, "Rh": {"Vzz_1e21_V_per_m2": 0.91, "asymmetry": 0.0, "Vzz_axis": "along ⟨100⟩"}}}, "structure": {"cell": {"a": 3.759}, "sites": [["Co", "1a", 0, 0, 0], ["Rh", "3c", 0, 0.5, 0.5]], "relaxed_in": "r²SCAN", "starting_structure": "a calculated one from the Open Quantum Materials Database"}, "ground_state": {"method": "r²SCAN", "program": "dft", "energy_above_hull_meV_per_atom": 35, "magnetic_order": "ferromagnetic"}, "notes_on_the_results": {"notes": ["Among the atoms of Rh, Vzz lies along 3 different directions.", "By Löwdin's projections, Rh's d orbitals hold 8.26 electrons, and dxy + dx²−y² − (dxz + dyz)/2 − dz² is +0.06, with z along the axis of Vzz. These counts move charge from anions to cations, so they compare only between sites with like neighbours, and to about 0.03 electron. A positive imbalance makes Vzz more positive, but uneven p orbitals, which aren't counted, often outweigh it.", "The remaining notes are on the crystal's structure and ground state.", "Another structure of this formula, one built by analogy with a form of FeRh₃, in space group P6_3/mmc, lies 19 meV per atom below the crystal."]}, "run_times": {"this_property": ["r²SCAN single point with electric field gradients (4 atoms, 19,652 k-points, spin-polarised): 45 s on 16 vCPUs (AMD EPYC).", "r²SCAN single point with electric field gradients (4 atoms, 8,788 k-points, spin-polarised): 79 s on 4 vCPUs (AMD EPYC).", "r²SCAN single point (4 atoms, 4,000 k-points, spin-polarised): 44 s on 4 vCPUs (AMD EPYC).", "Together these used 20 vCPU-minutes."]}}